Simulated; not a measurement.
{"material": "amorphous Si₀.₆Y₀.₄O₁.₈ on 3C-SiC", "family": "amorphous insulators on silicon, germanium and other cubic channels", "design": {"channel": "3C-SiC", "host": "Si", "guest": "Y", "share": 0.4, "nitrogen": 0}, "what": "one periodic stack of amorphous Si₀.₆Y₀.₄O₁.₈ and 3C-SiC(001), with two interfaces", "formula": "Y12C60O74Si88", "method": "A stack is periodic, with two abrupt interfaces on 3C-SiC(001), and has no native oxide, interlayer, hydrogen or fixed charge. Both of the channel's faces end in Si. The insulator has just enough extra anions to take the electrons of the faces' cut bonds. The insulator was melted and quenched between the faces by the learned potential PET-MAD, with every mass set to 25 u, under restraints that keep the channel whole, its back bonds free of anions, the anions apart and the film unpolarised. Then r²SCAN relaxed it for up to about eight steps at one k-point, with the channel's inner planes held, and lined up the two sides by the potentials at their atoms. The insulator's edges are medians over 6 cells of the glass alone, which PET-MAD quenched and r²SCAN relaxed. They are from PBE0 with 1/ε∞ of exact exchange, in one snapshot of PET-MAD's zero-point and 300 K vibrations. The channel's edges are HSE06's at r²SCAN's lattice, with the valence edge raised as spin–orbit coupling raises r²SCAN's. The code is our DFT code, but for the channel's lattice and spin–orbit shift and the glass's ε∞, which are VASP's.", "check_against_measurements": {"summary": "This method failed its check, against internal photoemission from one group on 12 channels and photoemission from seven groups on silicon. Between channels, a change in the insulator's conduction edge over the channel's valence edge was 0.68 eV off (root mean square), where 0.5 was allowed and predicting no change gives 0.70. A change of insulator was 0.69 eV off for electrons, against 0.64, and 0.87 for holes, against 0.92. Without silica, both were about twice as far off as predicting no change. Against internal photoemission, the conduction edges of insulators other than silica lay 0.5 eV too low on silicon, on average, and 0.5 eV too high on germanium. Barriers for holes were 0.7 eV too high on average, and Al₂O₃'s and HfO₂'s on silicon 0.9 to 2.3 eV too high. Nine of the alloy channels weren't compared, SiGe among them. The channel's gap, which the barrier for electrons subtracts, is unchecked, as are the density, the permittivity and the bonds.", "properties": {}}, "caveats": ["The potential feels no long-range field, and it sets where the ions near the interface end up, and so the interface's dipole. Melting eight pairs again in r²SCAN moved their mean barriers by up to 0.7 eV, and the standard errors leave that out.", "A stack has a gap if r²SCAN gives it over 0.3 eV at its one k-point. The others are averaged in, and the mean is unsound if they are the majority.", "By our own rule, a cell is partly crystallised if its cations' strongest Bragg peak is over half a perfect crystal's. Glassy ones have 0.15 to 0.4 of it, and some lie between.", "The hybrid's gaps of these glasses can miss those of real films by about 2 eV either way. Silica's is 9.9 eV against a measured 8.9 (Afanas'ev and Stesmans, 2000)."], "against_photoemission": "This very pair wasn't compared. In the check's SiO₂ on 3C-SiC, the insulator's conduction edge over the channel's valence edge is within 0.1 eV of one group's measured value, and the barrier for holes is 1.09 eV above what follows from that group's gap of the insulator. This design may miss by another amount.", "this_stack": {"electron_barrier_ev": 3.144, "hole_barrier_ev": 2.244, "r2scan_gap_at_one_k_point_ev": 2.602}, "mean_of_all_stacks": {"electron_barrier_ev": 3.147, "hole_barrier_ev": 2.241, "percent_with_a_gap": 100.0}, "partly_crystallised": false, "strongest_bragg_peak_of_the_cations": 0.256, "mean_atom_of_the_channel_faces": {"bonds_to_insulator_anions": 2.0, "bonds_to_insulator_cations": 0.0, "bonds_along_the_face": 0.0, "share_with_under_four_bonds": 0.0}, "largest_force_left_ev_angstrom": 0.142, "quench_ps": 13.8, "structure_from_learned_potential": {"lattice_angstrom": [[8.708, 4.354, 0.0], [-4.354, 8.708, 0.0], [0.0, 0.0, 31.957]], "sites_fractional": [["Si", 0.9951, 0.0, 0.4065], ["Si", 0.2866, 0.0967, 0.4013], ["Si", 0.2116, 0.4049, 0.4054], ["Si", 0.4894, 0.4971, 0.4043], ["Si", 0.4182, 0.8072, 0.4032], ["Si", 0.7035, 0.9046, 0.4076], ["Si", 0.5631, 0.2045, 0.4168], ["Si", 0.9265, 0.3025, 0.4143], ["Si", 0.7671, 0.6031, 0.4139], ["Si", 0.1355, 0.7076, 0.41], ["C", 0.2487, 0.2524, 0.3718], ["C", 0.3512, 0.9502, 0.3708], ["C", 0.4509, 0.6514, 0.3721], ["C", 0.5434, 0.3453, 0.3746], ["C", 0.6464, 0.0599, 0.3784], ["C", 0.7475, 0.7497, 0.3751], ["C", 0.8504, 0.4528, 0.3814], ["C", 0.9522, 0.1548, 0.3752], ["C", 0.0533, 0.8458, 0.3762], ["C", 0.157, 0.5559, 0.3743], ["Si", 0.0974, 0.2012, 0.3394], ["Si", 0.1992, 0.8982, 0.3392], ["Si", 0.3016, 0.6016, 0.3387], ["Si", 0.4004, 0.2991, 0.339], ["Si", 0.5038, 0.0043, 0.3401], ["Si", 0.6024, 0.7003, 0.3393], ["Si", 0.7005, 0.3971, 0.3429], ["Si", 0.7978, 0.1053, 0.3424], ["Si", 0.9004, 0.7966, 0.3415], ["Si", 0.9986, 0.5036, 0.3427], ["C", 0.15, 0.05, 0.3066], ["C", 0.45, 0.15, 0.3066], ["C", 0.35, 0.45, 0.3066], ["C", 0.65, 0.55, 0.3066], ["C", 0.55, 0.85, 0.3066], ["C", 0.85, 0.95, 0.3066], ["C", 0.75, 0.25, 0.3066], ["C", 0.05, 0.35, 0.3066], ["C", 0.95, 0.65, 0.3066], ["C", 0.25, 0.75, 0.3066], ["Si", 0.0, 0.0, 0.2725], ["Si", 0.3, 0.1, 0.2725], ["Si", 0.2, 0.4, 0.2725], ["Si", 0.5, 0.5, 0.2725], ["Si", 0.4, 0.8, 0.2725], ["Si", 0.7, 0.9, 0.2725], ["Si", 0.6, 0.2, 0.2725], ["Si", 0.9, 0.3, 0.2725], ["Si", 0.8, 0.6, 0.2725], ["Si", 0.1, 0.7, 0.2725], ["C", 0.25, 0.25, 0.2384], ["C", 0.35, 0.95, 0.2384], ["C", 0.45, 0.65, 0.2384], ["C", 0.55, 0.35, 0.2384], ["C", 0.65, 0.05, 0.2384], ["C", 0.75, 0.75, 0.2384], ["C", 0.85, 0.45, 0.2384], ["C", 0.95, 0.15, 0.2384], ["C", 0.05, 0.85, 0.2384], ["C", 0.15, 0.55, 0.2384], ["Si", 0.1, 0.2, 0.2044], ["Si", 0.2, 0.9, 0.2044], ["Si", 0.3, 0.6, 0.2044], ["Si", 0.4, 0.3, 0.2044], ["Si", 0.5, 1.0, 0.2044], ["Si", 0.6, 0.7, 0.2044], ["Si", 0.7, 0.4, 0.2044], ["Si", 0.8, 0.1, 0.2044], ["Si", 0.9, 0.8, 0.2044], ["Si", 1.0, 0.5, 0.2044], ["C", 0.15, 0.05, 0.1703], ["C", 0.45, 0.15, 0.1703], ["C", 0.35, 0.45, 0.1703], ["C", 0.65, 0.55, 0.1703], ["C", 0.55, 0.85, 0.1703], ["C", 0.85, 0.95, 0.1703], ["C", 0.75, 0.25, 0.1703], ["C", 0.05, 0.35, 0.1703], ["C", 0.95, 0.65, 0.1703], ["C", 0.25, 0.75, 0.1703], ["Si", 0.0, 0.0, 0.1363], ["Si", 0.3, 0.1, 0.1363], ["Si", 0.2, 0.4, 0.1363], ["Si", 0.5, 0.5, 0.1363], ["Si", 0.4, 0.8, 0.1363], ["Si", 0.7, 0.9, 0.1363], ["Si", 0.6, 0.2, 0.1363], ["Si", 0.9, 0.3, 0.1363], ["Si", 0.8, 0.6, 0.1363], ["Si", 0.1, 0.7, 0.1363], ["C", 0.25, 0.25, 0.1022], ["C", 0.35, 0.95, 0.1022], ["C", 0.45, 0.65, 0.1022], ["C", 0.55, 0.35, 0.1022], ["C", 0.65, 0.05, 0.1022], ["C", 0.75, 0.75, 0.1022], ["C", 0.85, 0.45, 0.1022], ["C", 0.95, 0.15, 0.1022], ["C", 0.05, 0.85, 0.1022], ["C", 0.15, 0.55, 0.1022], ["Si", 0.095, 0.1979, 0.066], ["Si", 0.1984, 0.8985, 0.0674], ["Si", 0.3009, 0.5981, 0.0685], ["Si", 0.3994, 0.2995, 0.0682], ["Si", 0.4991, 0.0009, 0.0682], ["Si", 0.5983, 0.7024, 0.0686], ["Si", 0.7005, 0.4017, 0.0675], ["Si", 0.8027, 0.1021, 0.0668], ["Si", 0.8998, 0.7994, 0.0693], ["Si", 0.9991, 0.4988, 0.0682], ["C", 0.1414, 0.045, 0.0301], ["C", 0.4472, 0.1502, 0.0339], ["C", 0.3498, 0.4484, 0.0339], ["C", 0.6473, 0.5544, 0.0345], ["C", 0.5482, 0.8517, 0.0341], ["C", 0.8488, 0.9458, 0.035], ["C", 0.7536, 0.2546, 0.0306], ["C", 0.0454, 0.3506, 0.0316], ["C", 0.9496, 0.6502, 0.0352], ["C", 0.2513, 0.746, 0.0343], ["Si", 0.9933, 0.963, 0.9967], ["Si", 0.2983, 0.0965, 0.9999], ["Si", 0.2016, 0.3944, 0.0004], ["Si", 0.4992, 0.5016, 0.0009], ["Si", 0.3996, 0.799, 0.0008], ["Si", 0.6969, 0.907, 0.0011], ["Si", 0.5963, 0.2034, 0.0006], ["Si", 0.8928, 0.3331, 0.9939], ["Si", 0.7939, 0.6177, 0.0022], ["Si", 0.1043, 0.6843, 0.0019], ["O", 0.8703, 0.2481, 0.4574], ["O", 0.0709, 0.6509, 0.4523], ["O", 0.0352, 0.8741, 0.7502], ["Y", 0.7237, 0.1792, 0.8237], ["Y", 0.5136, 0.7556, 0.5666], ["Si", 0.1058, 0.6461, 0.5029], ["O", 0.8178, 0.755, 0.6847], ["O", 0.2137, 0.0049, 0.5968], ["O", 0.2835, 0.1669, 0.8149], ["O", 0.8345, 0.8555, 0.5205], ["O", 0.7745, 0.0953, 0.7222], ["O", 0.0635, 0.5481, 0.6582], ["O", 0.0543, 0.2851, 0.6821], ["O", 0.3498, 0.9472, 0.9767], ["O", 0.1121, 0.0772, 0.5157], ["O", 0.7615, 0.1694, 0.8904], ["Y", 0.2739, 0.9588, 0.4926], ["Si", 0.2197, 0.2037, 0.7079], ["O", 0.8389, 0.4828, 0.9751], ["O", 0.1037, 0.9199, 0.8285], ["O", 0.8403, 0.9901, 0.8168], ["Si", 0.1618, 0.9647, 0.6431], ["O", 0.5695, 0.1364, 0.6599], ["Si", 0.7966, 0.7893, 0.6354], ["O", 0.1199, 0.5058, 0.7341], ["Si", 0.3936, 0.4191, 0.6576], ["Y", 0.5711, 0.4022, 0.5179], ["O", 0.8846, 0.1408, 0.5634], ["Si", 0.7783, 0.2634, 0.5747], ["O", 0.3696, 0.1483, 0.7364], ["Y", 0.9962, 0.9421, 0.5613], ["O", 0.0818, 0.3562, 0.4335], ["O", 0.1284, 0.2158, 0.7508], ["O", 0.9257, 0.5379, 0.7893], ["Si", 0.809, 0.7011, 0.5074], ["O", 0.1486, 0.0447, 0.429], ["Y", 0.817, 0.884, 0.7432], ["O", 0.4496, 0.6502, 0.9769], ["O", 0.6182, 0.5461, 0.4325], ["Y", 0.5829, 0.227, 0.722], ["O", 0.412, 0.1287, 0.4333], ["O", 0.8248, 0.3266, 0.6203], ["Si", 0.7955, 0.4957, 0.7588], ["O", 0.3057, 0.9202, 0.7775], ["O", 0.4784, 0.9266, 0.6166], ["Si", 0.1979, 0.6459, 0.6412], ["Si", 0.2808, 0.4426, 0.5555], ["O", 0.6563, 0.6993, 0.6235], ["O", 0.7018, 0.6309, 0.7513], ["Si", 0.987, 0.0293, 0.8392], ["O", 0.1218, 0.3754, 0.5673], ["O", 0.1504, 0.7962, 0.5183], ["O", 0.5382, 0.094, 0.7928], ["O", 0.4368, 0.9469, 0.5346], ["Si", 0.5784, 0.9705, 0.6543], ["O", 0.8188, 0.3867, 0.5421], ["O", 0.3601, 0.305, 0.5335], ["O", 0.6016, 0.2786, 0.4592], ["O", 0.641, 0.0532, 0.9775], ["O", 0.3629, 0.3577, 0.6121], ["O", 0.7454, 0.7605, 0.977], ["O", 0.5479, 0.3528, 0.9768], ["O", 0.5449, 0.427, 0.6804], ["Y", 0.5951, 0.6557, 0.6897], ["Si", 0.0258, 0.4431, 0.6971], ["O", 0.1845, 0.6167, 0.5923], ["O", 0.1578, 0.4126, 0.8093], ["O", 0.2508, 0.2466, 0.9764], ["O", 0.5549, 0.8542, 0.4308], ["Si", 0.0928, 0.5405, 0.7829], ["O", 0.7125, 0.3583, 0.7748], ["O", 0.2051, 0.5182, 0.5102], ["O", 0.8649, 0.4504, 0.7125], ["Si", 0.3753, 0.0725, 0.7824], ["Si", 0.1522, 0.8493, 0.7847], ["O", 0.9346, 0.2648, 0.9489], ["O", 0.1529, 0.5415, 0.9764], ["O", 0.3042, 0.3372, 0.6922], ["O", 0.5662, 0.8793, 0.6966], ["O", 0.1921, 0.8038, 0.6561], ["Y", 0.9607, 0.5156, 0.5903], ["O", 0.4204, 0.5494, 0.5543], ["O", 0.9977, 0.9877, 0.6397], ["O", 0.0577, 0.821, 0.9756], ["Y", 0.0133, 0.2691, 0.5125], ["O", 0.6169, 0.2358, 0.5667], ["O", 0.7397, 0.9526, 0.6344], ["Y", 0.4109, 0.1294, 0.5822], ["O", 0.8181, 0.6742, 0.4563], ["O", 0.0058, 0.1887, 0.8203], ["Si", 0.1466, 0.2495, 0.7999], ["O", 0.3509, 0.4529, 0.4307], ["O", 0.9136, 0.7472, 0.6025], ["Si", 0.8904, 0.132, 0.9202], ["O", 0.0008, 0.0602, 0.8885], ["O", 0.6681, 0.6361, 0.5254], ["O", 0.1671, 0.6836, 0.7939], ["O", 0.3459, 0.5855, 0.66], ["O", 0.2821, 0.7743, 0.4323], ["O", 0.2192, 0.0681, 0.6788], ["Y", 0.8699, 0.149, 0.6617], ["O", 0.9012, 0.0183, 0.9578], ["O", 0.8516, 0.9511, 0.43], ["O", 0.9522, 0.6121, 0.5231]]}, "structure_after_r2scan": {"lattice_angstrom": [[8.708, 4.354, 0.0], [-4.354, 8.708, 0.0], [0.0, 0.0, 31.957]], "sites_fractional": [["Si", 0.9962, 0.9996, 0.4068], ["Si", 0.2868, 0.0969, 0.4023], ["Si", 0.2125, 0.4049, 0.4054], ["Si", 0.491, 0.4973, 0.4049], ["Si", 0.4194, 0.8066, 0.403], ["Si", 0.7041, 0.9042, 0.4078], ["Si", 0.565, 0.2043, 0.4178], ["Si", 0.9278, 0.3016, 0.4149], ["Si", 0.7702, 0.6013, 0.4139], ["Si", 0.137, 0.7072, 0.4093], ["C", 0.2492, 0.2518, 0.3722], ["C", 0.3514, 0.9507, 0.3713], ["C", 0.452, 0.651, 0.3722], ["C", 0.5442, 0.3447, 0.3753], ["C", 0.6469, 0.0598, 0.3789], ["C", 0.7487, 0.749, 0.3756], ["C", 0.8515, 0.4519, 0.3817], ["C", 0.9529, 0.1544, 0.3755], ["C", 0.0542, 0.8458, 0.3763], ["C", 0.1578, 0.5554, 0.3741], ["Si", 0.0979, 0.2011, 0.3396], ["Si", 0.2002, 0.8985, 0.3394], ["Si", 0.3024, 0.6016, 0.3388], ["Si", 0.401, 0.2989, 0.3394], ["Si", 0.5038, 0.0047, 0.3405], ["Si", 0.6031, 0.7001, 0.3396], ["Si", 0.7008, 0.397, 0.3433], ["Si", 0.7984, 0.1051, 0.3426], ["Si", 0.9008, 0.7967, 0.3417], ["Si", 0.9992, 0.503, 0.3427], ["C", 0.15, 0.05, 0.3066], ["C", 0.45, 0.15, 0.3066], ["C", 0.35, 0.45, 0.3066], ["C", 0.65, 0.55, 0.3066], ["C", 0.55, 0.85, 0.3066], ["C", 0.85, 0.95, 0.3066], ["C", 0.75, 0.25, 0.3066], ["C", 0.05, 0.35, 0.3066], ["C", 0.95, 0.65, 0.3066], ["C", 0.25, 0.75, 0.3066], ["Si", 0.0, 0.0, 0.2725], ["Si", 0.3, 0.1, 0.2725], ["Si", 0.2, 0.4, 0.2725], ["Si", 0.5, 0.5, 0.2725], ["Si", 0.4, 0.8, 0.2725], ["Si", 0.7, 0.9, 0.2725], ["Si", 0.6, 0.2, 0.2725], ["Si", 0.9, 0.3, 0.2725], ["Si", 0.8, 0.6, 0.2725], ["Si", 0.1, 0.7, 0.2725], ["C", 0.25, 0.25, 0.2384], ["C", 0.35, 0.95, 0.2384], ["C", 0.45, 0.65, 0.2384], ["C", 0.55, 0.35, 0.2384], ["C", 0.65, 0.05, 0.2384], ["C", 0.75, 0.75, 0.2384], ["C", 0.85, 0.45, 0.2384], ["C", 0.95, 0.15, 0.2384], ["C", 0.05, 0.85, 0.2384], ["C", 0.15, 0.55, 0.2384], ["Si", 0.1, 0.2, 0.2044], ["Si", 0.2, 0.9, 0.2044], ["Si", 0.3, 0.6, 0.2044], ["Si", 0.4, 0.3, 0.2044], ["Si", 0.5, 1.0, 0.2044], ["Si", 0.6, 0.7, 0.2044], ["Si", 0.7, 0.4, 0.2044], ["Si", 0.8, 0.1, 0.2044], ["Si", 0.9, 0.8, 0.2044], ["Si", 1.0, 0.5, 0.2044], ["C", 0.15, 0.05, 0.1703], ["C", 0.45, 0.15, 0.1703], ["C", 0.35, 0.45, 0.1703], ["C", 0.65, 0.55, 0.1703], ["C", 0.55, 0.85, 0.1703], ["C", 0.85, 0.95, 0.1703], ["C", 0.75, 0.25, 0.1703], ["C", 0.05, 0.35, 0.1703], ["C", 0.95, 0.65, 0.1703], ["C", 0.25, 0.75, 0.1703], ["Si", 0.0, 0.0, 0.1363], ["Si", 0.3, 0.1, 0.1363], ["Si", 0.2, 0.4, 0.1363], ["Si", 0.5, 0.5, 0.1363], ["Si", 0.4, 0.8, 0.1363], ["Si", 0.7, 0.9, 0.1363], ["Si", 0.6, 0.2, 0.1363], ["Si", 0.9, 0.3, 0.1363], ["Si", 0.8, 0.6, 0.1363], ["Si", 0.1, 0.7, 0.1363], ["C", 0.25, 0.25, 0.1022], ["C", 0.35, 0.95, 0.1022], ["C", 0.45, 0.65, 0.1022], ["C", 0.55, 0.35, 0.1022], ["C", 0.65, 0.05, 0.1022], ["C", 0.75, 0.75, 0.1022], ["C", 0.85, 0.45, 0.1022], ["C", 0.95, 0.15, 0.1022], ["C", 0.05, 0.85, 0.1022], ["C", 0.15, 0.55, 0.1022], ["Si", 0.0956, 0.1975, 0.0661], ["Si", 0.1986, 0.898, 0.0674], ["Si", 0.3012, 0.5979, 0.0685], ["Si", 0.3997, 0.2991, 0.0682], ["Si", 0.4995, 0.0004, 0.0681], ["Si", 0.5987, 0.7016, 0.0684], ["Si", 0.7012, 0.4008, 0.0673], ["Si", 0.803, 0.1013, 0.0667], ["Si", 0.9, 0.7987, 0.0692], ["Si", 0.9992, 0.4981, 0.0682], ["C", 0.1418, 0.0446, 0.0307], ["C", 0.4478, 0.1497, 0.0342], ["C", 0.3502, 0.4481, 0.0343], ["C", 0.648, 0.5533, 0.0347], ["C", 0.5486, 0.8509, 0.0343], ["C", 0.8493, 0.9451, 0.0354], ["C", 0.7551, 0.2533, 0.0307], ["C", 0.0463, 0.3496, 0.0321], ["C", 0.9499, 0.6492, 0.0355], ["C", 0.2517, 0.7455, 0.0347], ["Si", 0.9949, 0.962, 0.9977], ["Si", 0.2985, 0.0959, 0.0005], ["Si", 0.2019, 0.3938, 0.001], ["Si", 0.4995, 0.501, 0.0013], ["Si", 0.3998, 0.7983, 0.0013], ["Si", 0.698, 0.9055, 0.0015], ["Si", 0.5974, 0.2025, 0.0009], ["Si", 0.8963, 0.3299, 0.9942], ["Si", 0.7952, 0.6149, 0.0025], ["Si", 0.1048, 0.6836, 0.0025], ["O", 0.8752, 0.245, 0.4583], ["O", 0.076, 0.65, 0.4522], ["O", 0.0945, 0.8371, 0.7593], ["Y", 0.7827, 0.1407, 0.8176], ["Y", 0.5493, 0.7535, 0.5673], ["Si", 0.1177, 0.645, 0.5014], ["O", 0.8616, 0.7348, 0.6863], ["O", 0.224, 0.983, 0.5995], ["O", 0.3236, 0.1277, 0.8187], ["O", 0.8468, 0.8397, 0.5241], ["O", 0.8248, 0.0661, 0.7375], ["O", 0.1006, 0.5239, 0.6602], ["O", 0.1194, 0.2618, 0.6848], ["O", 0.3499, 0.9467, 0.9777], ["O", 0.1454, 0.0732, 0.5184], ["O", 0.8026, 0.156, 0.8851], ["Y", 0.2962, 0.9497, 0.4915], ["Si", 0.2668, 0.1695, 0.7113], ["O", 0.8407, 0.4793, 0.9758], ["O", 0.1529, 0.8816, 0.8389], ["O", 0.8915, 0.9416, 0.8235], ["Si", 0.1934, 0.9394, 0.6473], ["O", 0.6463, 0.1178, 0.6706], ["Si", 0.8409, 0.7742, 0.6373], ["O", 0.1689, 0.4826, 0.7372], ["Si", 0.4395, 0.3868, 0.6656], ["Y", 0.5934, 0.3926, 0.5223], ["O", 0.9039, 0.1224, 0.5605], ["Si", 0.8012, 0.2411, 0.578], ["O", 0.4067, 0.0948, 0.7413], ["Y", 0.0218, 0.9296, 0.561], ["O", 0.0832, 0.3571, 0.4339], ["O", 0.1685, 0.1751, 0.7531], ["O", 0.9716, 0.5018, 0.7918], ["Si", 0.8259, 0.6871, 0.5081], ["O", 0.1481, 0.0452, 0.43], ["Y", 0.8805, 0.8501, 0.7488], ["O", 0.4496, 0.6495, 0.9778], ["O", 0.621, 0.546, 0.4326], ["Y", 0.6046, 0.2097, 0.7294], ["O", 0.4129, 0.1277, 0.4344], ["O", 0.8624, 0.2935, 0.6233], ["Si", 0.8431, 0.466, 0.76], ["O", 0.36, 0.8744, 0.7889], ["O", 0.5216, 0.9381, 0.6168], ["Si", 0.2372, 0.6146, 0.6425], ["Si", 0.2947, 0.4584, 0.5531], ["O", 0.7009, 0.6843, 0.6243], ["O", 0.7587, 0.6064, 0.7521], ["Si", 0.0327, 0.9917, 0.8463], ["O", 0.1377, 0.3724, 0.5618], ["O", 0.1587, 0.7946, 0.518], ["O", 0.5811, 0.0648, 0.7971], ["O", 0.4518, 0.9303, 0.5352], ["Si", 0.6236, 0.9587, 0.6559], ["O", 0.8383, 0.3728, 0.5473], ["O", 0.3816, 0.3144, 0.5386], ["O", 0.6061, 0.2737, 0.4608], ["O", 0.642, 0.0521, 0.9784], ["O", 0.4104, 0.301, 0.625], ["O", 0.7468, 0.7584, 0.9779], ["O", 0.5481, 0.3521, 0.9777], ["O", 0.5913, 0.4112, 0.6864], ["Y", 0.645, 0.6369, 0.6915], ["Si", 0.0787, 0.4171, 0.6997], ["O", 0.2223, 0.5797, 0.5933], ["O", 0.2002, 0.3712, 0.8114], ["O", 0.2511, 0.246, 0.9774], ["O", 0.5552, 0.8536, 0.4313], ["Si", 0.1388, 0.504, 0.7869], ["O", 0.7518, 0.3347, 0.7753], ["O", 0.2325, 0.5316, 0.5087], ["O", 0.9174, 0.4119, 0.7149], ["Si", 0.4204, 0.0311, 0.7883], ["Si", 0.2048, 0.8087, 0.7955], ["O", 0.9461, 0.2611, 0.9498], ["O", 0.153, 0.5407, 0.9775], ["O", 0.3719, 0.3027, 0.7056], ["O", 0.599, 0.8543, 0.6944], ["O", 0.2343, 0.775, 0.6548], ["Y", 0.9818, 0.4967, 0.5916], ["O", 0.4458, 0.5509, 0.5567], ["O", 0.0328, 0.9659, 0.6569], ["O", 0.0588, 0.8203, 0.9765], ["Y", 0.0232, 0.2536, 0.5122], ["O", 0.6388, 0.2181, 0.5701], ["O", 0.7842, 0.9359, 0.6357], ["Y", 0.4208, 0.1213, 0.5826], ["O", 0.8261, 0.6663, 0.457], ["O", 0.0493, 0.1454, 0.8227], ["Si", 0.1885, 0.2081, 0.8022], ["O", 0.3516, 0.4524, 0.4306], ["O", 0.9605, 0.7353, 0.6047], ["Si", 0.9171, 0.1255, 0.9199], ["O", 0.0403, 0.0442, 0.8945], ["O", 0.6894, 0.6178, 0.5271], ["O", 0.2136, 0.6419, 0.8031], ["O", 0.3775, 0.5478, 0.6631], ["O", 0.2839, 0.7731, 0.4323], ["O", 0.2765, 0.0422, 0.6787], ["Y", 0.8994, 0.1313, 0.6729], ["O", 0.9037, 0.0176, 0.9587], ["O", 0.8526, 0.9497, 0.4305], ["O", 0.9697, 0.5991, 0.5232]]}, "definitions": "The barrier for holes is the channel's valence edge less the insulator's, and that for electrons is the insulator's conduction edge less the channel's. By our own rule, the glass's valence edge passes over one filled level for every 20 anions, which in oxides usually puts it 0.2 to 0.7 eV under the highest, and with nitrogen can put it further. Its conduction edge passes over up to as many empty levels that are spread over fewer than ten atoms.", "run_times": ["r²SCAN and HSE06 on the channel's crystal in our DFT code (8 atoms): 9 s on 16 vCPUs (AMD EPYC).", "melt, quench and vibrations of the glass with PET-MAD, 6 runs (112 atoms): 1,840 to 2,457 s each on 4 vCPUs (AMD EPYC).", "r²SCAN relaxation of the glass in our DFT code, 6 runs (112 atoms): 93 to 392 s each on 16 vCPUs (AMD EPYC, Intel Xeon).", "levels of the glass in our DFT code, once with HSE06 and twice with dielectric-dependent PBE0, 6 runs (112 atoms): 180 to 493 s each on 16 vCPUs (AMD EPYC, Intel Xeon).", "melt and quench of the insulator on the channel with PET-MAD, 10 runs (234 atoms): 1,128 to 1,567 s each on 16 vCPUs (AMD EPYC).", "r²SCAN relaxation of the stack in our DFT code, 10 runs (234 atoms): 71 to 448 s each on 16 vCPUs (AMD EPYC, Intel Xeon)."]}